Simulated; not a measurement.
{"formula": "Y3ScIr8", "space_group": "R3m", "property": "Bader charges", "method": {"name": "r²SCAN, with Bader's analysis of the density", "program": "our DFT code", "known_error": "In our tests on over 100 crystals, our DFT code's and VASP's mean charges of an element differed by 0.01 e in the median, and by about 0.3 e at most, in perchlorates, where our DFT code's match a calculation with all the electrons."}, "notes": ["A Bader charge is not an oxidation state: in a salt it's usually smaller, and in an alloy it also counts how the atoms share the space.", "Our own script averages the atoms' charges, and gives any maximum of the density on a bond between two like atoms of a non-metal or metalloid to those atoms.", "Electrons between the atoms, as in an electride, count as an atom's unless the density has a maximum there.", "The values leave out spin–orbit coupling."], "caution": "The crystal's structure or ground state is in some doubt; see the notes after the results.", "values": {"mean_charges_e": {"Y": 1.74, "Sc": 1.66, "Ir": -0.86}, "mean_basin_volumes_Å3": {"Y": 13.8, "Sc": 11.0, "Ir": 19.8}}, "structure": {"cell": {"a": 5.3, "c": 25.969}, "sites": [["Y", "3a", 0, 0, 0], ["Y", "3a", 0, 0, 0.126], ["Y", "3a", 0, 0, 0.5031], ["Sc", "3a", 0, 0, 0.6273], ["Ir", "3a", 0, 0, 0.3136], ["Ir", "3a", 0, 0, 0.8138], ["Ir", "9b", 0.1664, 0.8336, 0.8981], ["Ir", "9b", 0.1672, 0.8328, 0.3962]], "relaxed_in": "r²SCAN", "starting_structure": "a calculated one from the Alexandria database"}, "ground_state": {"method": "r²SCAN", "program": "our DFT code", "energy_above_hull_meV_per_atom": 14, "magnetic_order": "none"}, "notes_on_the_results": {"notes": ["The remaining notes are on the crystal's structure and ground state.", "Spin–orbit coupling takes the ground state's density of states at the Fermi level from 0.54 to 0.69 per eV per atom. So large a change may come from a sharp peak, and is then unreliable."]}, "run_times": {"this_property": ["Our DFT code, r²SCAN single point with Bader charges (12 atoms, 500 k-points): 60 s on 4 vCPUs (Intel Xeon)."]}}